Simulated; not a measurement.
{"formula": "SiC", "space_group": "R3m", "property": "point defect", "of": {"defect": "P on Si's site", "site": ["Si", "3a", 0, 0, 0.6191]}, "method": {"name": "r²SCAN supercell at one k-point, searched from several starting structures in PBEsol, corrected for its size, and set against HSE06's band edges", "program": "VASP 6.6.1, with our DFT code for the band edges and the permittivity, and pydefect 0.10.1 for the correction", "known_error": "Twenty donors' levels were 0.15 eV from measured ones on average, but the seven deeper than 0.1 eV were 0.4 off and the worst 1.4; formation energies were 0.5 eV off for Schottky and Frenkel pairs, nearly all in halides, and a like calculation of neutral oxygen vacancies was 0.8 eV off."}, "notes": ["The remaining notes are on the crystal's structure and ground state.", "The gap in r²SCAN is typically 20 to 30% too narrow, by our tests."], "caution": "Some of these results are doubtful; see the notes after them.", "values": {"host_band_gap_eV": 2.74, "stable_charges": [1, 0], "transition_levels": [{"charges": "+1/0", "above_valence_band_eV": 2.67, "below_conduction_band_eV": 0.07, "kind": "shallow donor"}], "formation_energy_with_fermi_level_at_valence_band_top_eV": {"+1": -1.38, "0": 1.29}, "formation_energy_with_fermi_level_in_mid_gap_eV": -0.01, "growth_for_these_energies": {"favours_the_defect": "most", "chemical_potentials_from_elements_at_0_K_eV": {"P": 0.0, "Si": -0.6}, "in_equilibrium_with": ["elemental C", "elemental P"]}}, "measured": ["Measured on SiC (6H, P63mc): defect level below the conduction band 0.135 eV (for P, donor, deeper of two levels).", "Measured on SiC (6H, P63mc): defect level below the conduction band 70 meV, or 0.07 eV (for P, donor, one of two levels).", "Measured on SiC (4H, P63mc): defect level below the conduction band 53 meV (for P, 300 K, donor, hexagonal site).", "Measured on SiC (4H, P63mc): defect level below the conduction band 93 meV (for P, donor).", "Measured on SiC (6H, P63mc): defect level below the conduction band 0.085 eV (for P, donor)."], "structure": {"cell": {"a": 3.079, "c": 52.864}, "sites": [["Si", "3a", 0, 0, 0], ["Si", "3a", 0, 0, 0.0953], ["Si", "3a", 0, 0, 0.2381], ["Si", "3a", 0, 0, 0.381], ["Si", "3a", 0, 0, 0.5238], ["Si", "3a", 0, 0, 0.6191], ["Si", "3a", 0, 0, 0.8095], ["C", "3a", 0, 0, 0.0357], ["C", "3a", 0, 0, 0.131], ["C", "3a", 0, 0, 0.2739], ["C", "3a", 0, 0, 0.4168], ["C", "3a", 0, 0, 0.5595], ["C", "3a", 0, 0, 0.6548], ["C", "3a", 0, 0, 0.8453]], "relaxed_in": "r²SCAN", "starting_structure": "a calculated one from the Materials Project"}, "ground_state": {"method": "r²SCAN", "program": "our DFT code", "energy_above_hull_meV_per_atom": 0, "magnetic_order": "none"}, "notes_on_the_results": {"notes": ["Charges from +1 to −1 were calculated, in a supercell of 126 atoms whose images lie 9.2 Å apart. There, at one mean-value k-point, away from Γ, VASP relaxed twelve defect structures with PBEsol, and then, with r²SCAN, the best at each charge that the defect held. A relaxation stops, often at its first step in the second functional, once it is predicted to gain under 4 meV more in the first or 8 meV in the second, and that gain is counted. One that runs out of steps may have up to 50 meV left. The size correction (after Kumagai and Oba) uses a static permittivity of 9.8 to 10.2 by axis. Of three sites it is on the one that is lowest at a charge of +1, by 0.02 and 0.07 eV in PBEsol. Its other charges were started only there, and on another site its levels may differ. Of the seven sites that Si has, only three were calculated.", "Aligned by the mean electrostatic potential, HSE06's valence-band top lies 0.49 eV below r²SCAN's, and its conduction-band bottom 0.02 eV above r²SCAN's, whose gap is 2.22 eV with the supercell's settings. Unless it is said below, a deep level stays put while those edges move, so its depth changes by that edge's shift.", "The level (+1/0) is shallow: no deeper state of its electron was found by a search that began in PBEsol, and a hydrogen-like model with a calculated band mass of 0.5 free-electron masses binds it by roughly 0.069 eV.", "At a charge of +1, it has 4 C at 1.82 Å, where Si had 4 C at 1.89 Å.", "At a charge of −1 the extra electrons spread widely from each of the search's usual starting structures that settled in PBEsol, whose conduction band lies too low. So four distorted starting structures were relaxed again at a k-point where that band lies 0.43 eV higher. None gave a settled structure with those electrons localised in the gap. A DX centre isn't ruled out.", "With the Fermi level less than 1.38 eV above the valence-band top its energy is below zero, so it would form until it had pushed the Fermi level back.", "Only the nearest neighbours are listed, so longer bonds may be left out. HSE06 often makes so wide a gap too narrow, by a few tenths of an eV or, in the widest, by over 2 eV, so levels may lie further from one edge or both than is given, and one just inside the true gap may be missed. The edges' error also passes into the formation energies of charged states, and of those with a shallow or localised carrier."]}, "run_times": {"this_property": ["Our DFT code, r²SCAN single point (14 atoms, 64 k-points): 6 s on 4 vCPUs (AMD EPYC).", "Our DFT code, HSE06 single point with band energies (14 atoms, 64 k-points, bands at 1 k-point): 23 s on 16 vCPUs (AMD EPYC).", "Our DFT code, r²SCAN single point with band energies (14 atoms, 169 k-points, bands at 4 k-points): 10 s on 4 vCPUs (AMD EPYC).", "Our DFT code, r²SCAN DFPT Γ-point phonons, permittivity and Born charges with their ground state (14 atoms, 64 k-points, further k-points of its own for the field's response): 23 s on 16 vCPUs (AMD EPYC).", "pydefect, finite-size charge corrections, 11 runs: 3 to 4 s each on 4 vCPUs (AMD EPYC), summing to 37 s.", "Its runs, timed or not, include those on the perfect crystal, and any on an element, but not those behind its hull of competing phases."]}}